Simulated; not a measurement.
{"formula": "GdAuIn", "space_group": "P-62m", "property": "Mössbauer parameters", "of": {"nucleus": "155Gd"}, "method": {"name": "r²SCAN", "program": "dft", "known_error": "In our tests its isomer shifts missed 17 measured ones by 0.02 mm/s on average, of a range of 0.7."}, "notes": ["The parameters are for atoms at rest. Velocities are for the γ ray of 86.5 keV. The coupling is eQVzz, for the ground level's tabulated quadrupole moment Q of +1270 mb (Stone, IAEA, INDC(NDS)-0833, 2021).", "The isomer shift is against a source in SmPd₃, from the density at the nucleus by a straight line that is fitted to the measured shifts of 17 sites. Thirteen of those sites are in closely related silicides, and none is in an oxide. In our tests on three metals, Vzz was 0.4 to 1.6 times the measured one.", "Spin–orbit coupling is left out, which can move the gradients at and beside Gd, Au and In. In our tests it moved some heavy elements' by next to nothing, and Bi's in Bi₂Se₃ by over half.", "The gradients are those of the magnetic state, whose order, uneven filling of the orbitals or slight distortion can give a site a gradient or an asymmetry that the structure's symmetry forbids.", "Where the asymmetry is near 1, the signs and Vzz's axis say little.", "The remaining notes are on the crystal's structure and ground state.", "r²SCAN can choose the wrong magnetic order in a metal."], "values": {"sites": {"Gd": {"isomer_shift_mm_per_s": 0.43, "quadrupole_coupling_mm_per_s": -2.54, "Vzz_1e21_V_per_m2": -5.78, "asymmetry": 0.94, "Vzz_axis": "at right angles to c"}}}, "structure": {"cell": {"a": 7.729, "c": 4.05}, "sites": [["Gd", "3f", 0.4074, 0, 0], ["Au", "1a", 0, 0, 0], ["Au", "2d", "1/3", "2/3", 0.5], ["In", "3g", 0.7427, 0, 0.5]], "relaxed_in": "r²SCAN", "starting_structure": "a measured one from the Crystallography Open Database"}, "ground_state": {"method": "r²SCAN", "program": "dft", "energy_above_hull_meV_per_atom": 0, "magnetic_order": "antiferromagnetic"}, "notes_on_the_results": {"notes": ["No hyperfine field is given, since in our tests at Eu and Gd its contact part was 3 to 8 times the whole measured field."]}, "run_times": {"this_property": ["r²SCAN single point with electric field gradients, 2 runs (18 atoms, spin-polarised): 1.7 min (240 k-points) and 2.4 min (480 k-points) on 16 vCPUs (AMD EPYC)."]}}